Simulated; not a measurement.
{"property": "formation energy and charge levels of a defect in a 2D semiconductor or insulator", "host": "monolayer SnS₂ (1T)", "formula": "SnS2", "defect": "an adatom of P", "symbol": "P_ad", "series": ["Adatoms on monolayer SnS₂, with what is put in changing", "Monolayers with P as an adatom, with the host changing"], "method": "Plane-wave PAW DFT in our DFT code, on a free-standing monolayer that repeats only in its plane, with no symmetry and no vibrations. r²SCAN+rVV10 made 103 rough relaxations in a cell of 36 sites at one k-point, from different sites, remade bonds, random moves and net spins, and from the lowest neutral shapes among 120 relaxations in a learned potential. The search had no starts from the learned potential PET-MAD. In 3,051 other cases its starts gave a neutral form over 0.1 eV (4% of a typical gap) below the other first starts' in 1.0%, and such a form of another defect in 2.4%. That test covered only neutral states. r²SCAN+rVV10 relaxed the lowest few at each charge in the main cell of 108 sites at Γ, and HSE06, which has no dispersion here, relaxed the lowest few of those, and each charge's shape at the next. r²SCAN+rVV10 also tried HSE06's lowest. rev-vdW-DF2 relaxed only r²SCAN+rVV10's lowest, or failing that HSE06's. Each of these three functionals has its own lattice, which is held. Forces were brought under 0.025 eV/Å. The charges from −2 to +2 were tried. The screened hybrid is a single point on HSE06's structure. It is r²SCAN with a share of exact exchange that follows the sheet's calculated screening, from 13% at short range to 100% at long range. Spin–orbit coupling is only in the values that name it, which are single points with any moment along the normal. Each listed charge's lowest state in the main cell was tested by our DFT code's search for lower electronic states. A charged cell is corrected to a lone defect by our own form of the dielectric-slab correction (after Komsa and others, Phys. Rev. X 4, 031044), with r²SCAN+rVV10's static polarisabilities and the far atoms' potentials.", "lab_check_and_known_error": "This kind missed its lab check for levels, sites and ionisation energies, and passed it for the type of doping. The levels were measured by tunnelling in Mo and W dichalcogenides on substrates, while these sheets are free, and are themselves uncertain by 0.1 to 0.35 eV. With spin–orbit shifts added, HSE06's one-electron levels missed 21 measured depths by 0.30 eV on average (14% of the gap, against a mark of 10%), mostly by being shallower, and ordered 87% of clearly different pairs rightly. Its charge transition levels missed 12 by 0.29 eV (15%), the screened hybrid's by 0.27 (14%), and both ordered only 55% rightly. HSE06 had the measured type of doping in 24 of 26 cases, and the site, shape or spin in 10 of 14, some of them measured on thicker crystals, and two hosts' ionisation energies missed by 3% on average. Before doubtful measurements were set aside those were 25 of 29, 10 of 15 and, for three hosts, 6%. No formation energy was checked against a measurement. In r²SCAN+rVV10, and mostly in Mo and W dichalcogenides, a cell about twice as large moved formation energies and levels by 0.02 eV on average (under 1% of the mean energy or gap), though a shallow carrier's can move by 0.2. In that functional VASP repeated 49 formation energies to 0.02 eV on average (0.7% of their mean size), and 99 levels to under 0.01 eV (0.3% of the gap). In 59 cases from across this kind, a search with three times the starts found an HSE06 state that was over 0.1 eV lower (4% of a typical gap) at 10 of 195 charges, by up to 0.85 eV, though at none in a Mo or W dichalcogenide.", "definitions": "A defect counts as named while its guests stay near their sites and no other atom leaves its own by most of a bond. Other defects of the same atoms, such as swaps, weren't searched in full. Charge transition levels are thermodynamic, between the lowest shapes and spins found at each charge, and include the weakly screened energy of charging a sheet in vacuum. Of the band gaps, only the screened hybrid's and G₀W₀'s have that energy too, so a level just beyond another method's edge (a negative depth) can be inside a free sheet's gap. The screened hybrid's depths can be a few tenths of an eV too large, as its gap is mostly wider than G₀W₀'s and lacks spin–orbit coupling. A substrate or a dielectric would narrow the gap, and make donors and acceptors shallower. A carrier spreads over the cell if its mean weight on the outer half of the atoms is over 60% of that on all. A charge that is only such a carrier isn't counted, and a method that doesn't hold a charge has no value for its levels. A defect that is positive at mid-gap acts as a donor, and one that is negative as an acceptor, while a neutral one may still be a deep trap. There two charges are given where a level lies within 0.1 eV, and a neutral defect's spread carrier counts as given up. The screening length is 2π times the in-plane polarisability. One-electron levels are Kohn–Sham eigenvalues above that method's valence band, aligned by the far atoms with no charge correction. They're among the ten bands on either side of the last filled one, less those that spread over the cell. Without spin or spin–orbit coupling each holds two electrons. HSE06's solid reservoirs have r²SCAN+rVV10's cells, which are scaled to its own minimum unless they hold layers, chains or molecules. In a limit that is rich in one of the host's elements, the monolayer sets the other's, and no further compound is considered. A method in which the monolayer is unstable against its elements has no such limits. Heights count from the bent sheet, and nearest atoms are in Å from the defect's middle, with z along the normal. Moments are Hirshfeld's. A small v is a vacancy.", "notes": ["In HSE06 and r²SCAN+rVV10 neutral P_ad is metastable, since the same atoms are lower as another defect, which is described at the end. No barrier between them was calculated, and no other neutral value is of that form.", "P_ad(+2) ended with another shape in rev-vdW-DF2 than it started with.", "At the charge -2, r²SCAN+rVV10 didn't hold a further electron at the defect.", "The charge +3 wasn't tried, and may be stable too."], "host_values": {"lattice_constants_Å": {"HSE06": [3.66], "r²SCAN+rVV10": [3.655], "rev-vdW-DF2": [3.683]}, "bonds_in_HSE06_Å": {"Sn–S": [2.56]}, "band_gap_eV": {"HSE06": 2.52, "screened hybrid": 3.58, "r²SCAN+rVV10": 1.95, "rev-vdW-DF2": 1.48, "r²SCAN+rVV10 with spin–orbit coupling": 1.96, "G₀W₀ from r²SCAN, on HSE06's structure": 3.38}, "valence_band_from_the_vacuum_eV": {"HSE06": -7.44, "screened hybrid": -8.03, "r²SCAN+rVV10": -7.11, "rev-vdW-DF2": -6.95, "r²SCAN+rVV10 with spin–orbit coupling": -7.11}, "static_screening_length_in_r²SCAN+rVV10_Å": 46.2, "carriers_trapped_by_the_perfect_sheet": {"about": "In the same cells and methods, the sheet with no defect was searched for a pair of holes or of electrons that traps itself, from joined atoms and broken bonds, and in HSE06 for a single carrier, from a few distortions. A positive depth means that they are lower trapped than in the band, and a negative one that the state is metastable. No barrier to trapping was calculated, and none of this was checked against a measurement.", "states": [{"carriers": "two holes", "structure_in_HSE06": "Of the host's atoms, these have drawn together: S–S from 3.66 to 2.11 Å. Of the host's atoms, these have drawn apart: S–Sn from 2.56 to 3.73 Å and S–Sn from 2.56 to 3.74 Å. The sheet bends by 0.2 Å across the cell.", "transition": "(+2/0)", "above_the_valence_band_eV": {"HSE06": 0.08, "screened hybrid": 0.51, "r²SCAN+rVV10": -0.37}}]}, "formation_energy_eV_per_formula_unit": {"HSE06": -1.36, "r²SCAN+rVV10": -1.38, "rev-vdW-DF2": -1.11}}, "formation_energy_when_neutral_eV": {"caution": "Some of these results are doubtful; see the notes after them.", "from black P": {"HSE06": 2.02, "r²SCAN+rVV10": 2.03, "rev-vdW-DF2": 1.74}, "notes_on_the_results": {"caution": ["At the charge 0 the same atoms were 0.4 eV lower as another defect, in HSE06, which isn't counted."]}}, "energy_released_as_the_free_neutral_atom_joins_the_sheet_eV": {"HSE06": 1.31, "r²SCAN+rVV10": 1.51, "rev-vdW-DF2": 1.91}, "charge_with_the_Fermi_level_at_mid_gap": {"HSE06": "+1", "screened hybrid": "+1", "r²SCAN+rVV10": "+1", "rev-vdW-DF2": "+1"}, "charges_stable_within_the_gap": {"HSE06": [2, 1, -1], "screened hybrid": [2, 1, 0, -1]}, "charge_transition_levels": [{"transition": "(+2/+1)", "caution": "Some of these results are doubtful; see the notes after them.", "from_the_vacuum_eV": {"HSE06": -6.78, "screened hybrid": -6.81, "r²SCAN+rVV10": -6.77, "rev-vdW-DF2": -6.79, "r²SCAN+rVV10 with spin–orbit coupling": -6.77}, "above_the_valence_band_eV": {"HSE06": 0.66, "screened hybrid": 1.21, "r²SCAN+rVV10": 0.35, "rev-vdW-DF2": 0.15, "r²SCAN+rVV10 with spin–orbit coupling": 0.34}, "below_the_conduction_band_eV": {"HSE06": 1.86, "screened hybrid": 2.37, "r²SCAN+rVV10": 1.61, "rev-vdW-DF2": 1.33, "r²SCAN+rVV10 with spin–orbit coupling": 1.61}, "notes_on_the_results": {"caution": ["At the charge +1 the adatom has sunk in and pushed the atom under it towards the other face, nearly as a split interstitial, so this level may join two forms."]}}, {"transition": "(+1/0)", "caution": "Some of these results are doubtful; see the notes after them.", "from_the_vacuum_eV": {"HSE06": -5.66, "screened hybrid": -5.84, "r²SCAN+rVV10": -5.83, "rev-vdW-DF2": -5.77, "r²SCAN+rVV10 with spin–orbit coupling": -5.82}, "above_the_valence_band_eV": {"HSE06": 1.78, "screened hybrid": 2.19, "r²SCAN+rVV10": 1.28, "rev-vdW-DF2": 1.17, "r²SCAN+rVV10 with spin–orbit coupling": 1.29}, "below_the_conduction_band_eV": {"HSE06": 0.74, "screened hybrid": 1.39, "r²SCAN+rVV10": 0.67, "rev-vdW-DF2": 0.31, "r²SCAN+rVV10 with spin–orbit coupling": 0.67}, "notes_on_the_results": {"caution": ["At the charge +1 the adatom has sunk in and pushed the atom under it towards the other face, nearly as a split interstitial, so this level may join two forms. At the charge 0 the same atoms were 0.4 eV lower as another defect, in HSE06, which isn't counted. In HSE06 the charge 0 is never the lowest (negative U)."]}}, {"transition": "(0/-1)", "caution": "Some of these results are doubtful; see the notes after them.", "from_the_vacuum_eV": {"HSE06": -5.75, "screened hybrid": -5.77, "r²SCAN+rVV10": -5.74, "rev-vdW-DF2": -5.86, "r²SCAN+rVV10 with spin–orbit coupling": -5.74}, "above_the_valence_band_eV": {"HSE06": 1.7, "screened hybrid": 2.25, "r²SCAN+rVV10": 1.38, "rev-vdW-DF2": 1.09, "r²SCAN+rVV10 with spin–orbit coupling": 1.38}, "below_the_conduction_band_eV": {"HSE06": 0.83, "screened hybrid": 1.33, "r²SCAN+rVV10": 0.58, "rev-vdW-DF2": 0.4, "r²SCAN+rVV10 with spin–orbit coupling": 0.58}, "notes_on_the_results": {"caution": ["At the charge 0 the same atoms were 0.4 eV lower as another defect, in HSE06, which isn't counted. At the charge -1 the same atoms were 0.5 eV lower as another defect, in r²SCAN+rVV10's rough search, which isn't counted. In HSE06 the charge 0 is never the lowest (negative U)."]}}, {"transition": "(+1/-1)", "caution": "Some of these results are doubtful; see the notes after them.", "from_the_vacuum_eV": {"HSE06": -5.7, "screened hybrid": -5.8, "r²SCAN+rVV10": -5.78, "rev-vdW-DF2": -5.82, "r²SCAN+rVV10 with spin–orbit coupling": -5.78}, "above_the_valence_band_eV": {"HSE06": 1.74, "screened hybrid": 2.22, "r²SCAN+rVV10": 1.33, "rev-vdW-DF2": 1.13, "r²SCAN+rVV10 with spin–orbit coupling": 1.33}, "below_the_conduction_band_eV": {"HSE06": 0.79, "screened hybrid": 1.36, "r²SCAN+rVV10": 0.62, "rev-vdW-DF2": 0.35, "r²SCAN+rVV10 with spin–orbit coupling": 0.62}, "notes_on_the_results": {"caution": ["At the charge +1 the adatom has sunk in and pushed the atom under it towards the other face, nearly as a split interstitial, so this level may join two forms. At the charge -1 the same atoms were 0.5 eV lower as another defect, in r²SCAN+rVV10's rough search, which isn't counted."]}}], "agreement_of_the_methods": "HSE06, r²SCAN+rVV10 and rev-vdW-DF2 agree on the sign of the formation energy from the elements, and span 0.29 eV, or 14% of the largest. HSE06, screened hybrid, r²SCAN+rVV10 and rev-vdW-DF2 agree on its charge at mid-gap. From the vacuum, the 4 functionals' (+2/+1) levels span 0.04 eV, or 2% of HSE06's gap. From the vacuum, the 4 functionals' (+1/0) levels span 0.18 eV, or 7% of HSE06's gap. From the vacuum, the 4 functionals' (0/-1) levels span 0.12 eV, or 5% of HSE06's gap. From the vacuum, the 4 functionals' (+1/-1) levels span 0.12 eV, or 5% of HSE06's gap.", "states": [{"charge": 2, "method": "HSE06", "net_spin_μB": 1, "structure": "One P lies 1.49 Å beyond the sheet's outer plane of atoms, bridging two atoms, with 2 S at 2.11 Å. Of the host's atoms, these have drawn apart: S–Sn from 2.56 to 3.24 Å (×2).", "largest_moments_μB": ["P 0.58", "S 0.06", "S 0.06"], "Bader_charges_e": ["P +0.87"], "one_electron_levels_in_the_gap_eV": {"HSE06": ["0.68: up, filled, 49% on S, 41% on P, 9% on Sn", "2.36: up, empty, 64% on S, 34% on Sn", "2.10: down, empty, 49% on S, 29% on P, 22% on Sn", "2.38: down, empty, 64% on S, 34% on Sn"], "r²SCAN+rVV10 with spin–orbit coupling": ["0.60: filled", "1.52: empty", "1.75: empty", "1.78: empty"]}, "charge_correction_eV": 2.47, "nearest_atoms": ["P 0.00 0.00 3.01", "S 1.16 1.21 1.73", "S -0.46 -1.61 1.73", "S -2.42 1.40 1.58", "Sn 1.37 -0.79 -0.05", "Sn -0.60 2.45 0.14", "Sn -2.42 -0.70 0.14", "S 3.15 -1.81 1.41"]}, {"charge": 1, "method": "HSE06", "net_spin_μB": 0, "structure": "One P lies 0.43 Å beyond the sheet's outer plane of atoms, bridging two atoms, with 2 S at 2.15 Å and 1 Sn at 2.48 Å. Of the host's atoms, these have drawn apart: S–Sn from 2.56 to 3.26 Å, S–Sn from 2.56 to 3.33 Å and S–Sn from 2.56 to 3.34 Å.", "Bader_charges_e": ["P +0.50"], "one_electron_levels_in_the_gap_eV": {"HSE06": ["0.21: filled, 71% on S, 15% on P, 14% on Sn", "0.49: filled, 78% on S, 15% on P, 7% on Sn"], "r²SCAN+rVV10 with spin–orbit coupling": ["0.11 (×2): filled", "0.51 (×2): filled"]}, "charge_correction_eV": 0.62, "nearest_atoms": ["P 0.00 0.00 1.94", "S 1.88 -1.04 1.85", "S 0.03 2.15 1.84", "Sn -0.31 -0.18 -0.52", "S -2.50 -1.44 1.53", "S 1.67 0.97 -1.41", "Sn 3.49 -0.10 0.11", "Sn 1.66 3.08 0.11"], "next_states_found": [{"higher_by_eV": {"HSE06": 0.18}, "net_spin_μB": 0, "structure": "One P lies 1.48 Å beyond the sheet's outer plane of atoms, bridging two atoms, with 2 S at 2.11 Å. Of the host's atoms, these have drawn apart: S–Sn from 2.56 to 3.12 Å (×2). The sheet bends by 0.1 Å across the cell."}, {"higher_by_eV": {"HSE06": 0.56}, "net_spin_μB": 2, "structure": "One P lies 1.43 Å beyond the sheet's outer plane of atoms, bridging two atoms, with 2 S at 2.09 and 2.14 Å. Of the host's atoms, these have drawn apart: S–Sn from 2.56 to 3.19 Å."}]}, {"charge": 0, "method": "HSE06", "net_spin_μB": 1, "structure": "One P lies 1.01 Å beyond the sheet's outer plane of atoms, with 1 S at 2.03 Å and 1 Sn at 2.52 Å. Of the host's atoms, these have drawn apart: S–Sn from 2.56 to 3.47 Å. The sheet bends by 0.3 Å across the cell.", "largest_moments_μB": ["P 0.61", "S 0.06"], "Bader_charges_e": ["P +0.37"], "one_electron_levels_in_the_gap_eV": {"HSE06": ["0.55: up, filled, 64% on S, 22% on P, 13% on Sn", "0.89: up, filled, 47% on S, 42% on P, 11% on Sn", "0.65: down, filled, 63% on S, 23% on P, 14% on Sn", "2.26: down, empty, 51% on S, 26% on Sn, 22% on P"], "r²SCAN+rVV10 with spin–orbit coupling": ["0.51: filled", "0.60: filled", "0.83: filled", "1.69: empty"]}, "nearest_atoms": ["P 0.00 0.00 2.72", "S 1.66 -0.97 2.06", "Sn -1.02 0.58 0.49", "S -1.00 2.91 1.77", "S -3.03 -0.60 1.77", "Sn 2.89 0.50 0.22", "Sn 1.00 -2.77 0.22"], "next_states_found": [{"higher_by_eV": {"HSE06": 0.06}, "net_spin_μB": 1, "structure": "One S lies 0.94 Å outwards and 1.00 Å sideways from a site of S, with 1 P at 1.99 Å and 1 Sn at 2.55 Å. From it, that site's other neighbours are 2 Sn at 3.71 Å. One P lies 0.55 Å outwards and 0.94 Å sideways from a site of S, with 1 S at 1.99 Å and 2 Sn at 2.69 Å. The sheet bends by 0.3 Å across the cell."}, {"higher_by_eV": {"HSE06": 0.1}, "net_spin_μB": 1, "structure": "One P lies 0.57 Å beyond the sheet's outer plane of atoms, bridging two atoms, with 2 S at 2.08 and 2.17 Å and 1 Sn at 2.49 Å. Of the host's atoms, these have drawn apart: S–Sn from 2.56 to 3.03 Å, S–Sn from 2.56 to 3.31 Å, S–Sn from 2.56 to 3.37 Å and S–Sn from 2.56 to 3.45 Å. The sheet bends by 0.2 Å across the cell."}]}, {"charge": -1, "method": "HSE06", "net_spin_μB": 0, "structure": "One S lies 0.93 Å outwards and 1.07 Å sideways from a site of S, with 1 P at 2.02 Å and 1 Sn at 2.49 Å. From it, that site's other neighbours are 2 Sn at 3.67 Å. One P lies 0.46 Å outwards and 0.88 Å sideways from a site of S, with 1 S at 2.02 Å and 2 Sn at 2.56 Å. The sheet bends by 0.3 Å across the cell.", "Bader_charges_e": ["S -0.85", "P +0.16"], "one_electron_levels_in_the_gap_eV": {"HSE06": ["0.11: filled, 92% on S, 8% on Sn", "0.80: filled, 55% on S, 31% on P, 14% on Sn", "0.99: filled, 69% on S, 17% on Sn, 14% on P"], "r²SCAN+rVV10 with spin–orbit coupling": ["0.12 (×2): filled", "0.74 (×2): filled", "0.93 (×2): filled"]}, "charge_correction_eV": 0.59, "nearest_atoms": ["S 0.85 0.49 2.68", "P -0.85 -0.49 2.18", "Sn -1.98 0.94 0.39", "Sn -0.17 -2.18 0.39", "Sn 1.92 1.11 0.52", "S 0.00 1.98 -0.92", "S 1.71 -0.98 -0.93", "S 3.91 -0.02 1.74", "S 1.94 3.40 1.74", "S -2.15 -3.43 1.65", "S -4.05 -0.15 1.66", "S -1.98 -1.14 -1.21", "S -1.94 3.21 1.77", "S 1.81 -3.28 1.75"], "next_states_found": [{"higher_by_eV": {"HSE06": 0.65}, "net_spin_μB": 0, "structure": "One P lies 1.02 Å beyond the sheet's outer plane of atoms, with 1 S at 2.01 Å and 1 Sn at 2.49 Å. Of the host's atoms, these have drawn apart: S–Sn from 2.56 to 3.37 Å. The sheet bends by 0.3 Å across the cell."}]}], "lowest_neutral_shapes_of_the_search": [{"method": "r²SCAN+rVV10, roughly, in the small cell", "above_the_lowest_eV": 0.0, "net_spin_μB": 1, "structure": "One S lies 0.91 Å outwards and 1.02 Å sideways from a site of S, with 1 P at 1.99 Å and 1 Sn at 2.56 Å. From it, that site's other neighbours are 2 Sn at 3.70 Å. One P lies 0.51 Å outwards and 0.92 Å sideways from a site of S, with 1 S at 1.99 Å and 2 Sn at 2.67 Å."}, {"method": "r²SCAN+rVV10, roughly, in the small cell", "above_the_lowest_eV": 0.01, "net_spin_μB": 1, "structure": "One P lies 1.01 Å beyond the sheet's outer plane of atoms, with 1 S at 2.03 Å and 1 Sn at 2.53 Å. Of the host's atoms, these have drawn apart: S–Sn from 2.57 to 3.48 Å."}, {"method": "r²SCAN+rVV10, roughly, in the small cell", "above_the_lowest_eV": 0.24, "net_spin_μB": 1, "structure": "One P lies 1.44 Å beyond the sheet's outer plane of atoms, bridging two atoms, with 2 S at 2.12 Å."}, {"method": "r²SCAN+rVV10, roughly, in the small cell", "above_the_lowest_eV": 0.24, "net_spin_μB": 1, "structure": "One P lies 0.61 Å beyond the sheet's outer plane of atoms, bridging two atoms, with 2 S at 2.09 and 2.18 Å and 1 Sn at 2.51 Å. Of the host's atoms, these have drawn apart: S–Sn from 2.57 to 3.29 Å, S–Sn from 2.57 to 3.39 Å and S–Sn from 2.57 to 3.48 Å."}], "the_same_neutral_atoms_as_another_defect": {"lower_by_eV": {"HSE06": 0.38, "r²SCAN+rVV10": 0.41}, "method": "HSE06", "net_spin_μB": 1, "structure": "One S lies 1.95 Å outwards and 0.13 Å sideways from a site of S, with 1 P at 1.93 Å. From it, that site's other neighbours are 3 Sn at 4.03 (×2) and 4.09 Å. One P lies on a site of S, with 1 S at 1.93 Å and 3 Sn at 2.58, 2.60 and 2.75 Å."}, "run_times": ["r²SCAN+rVV10 single point in our DFT code (36 atoms): 12 s on 4 vCPUs (AMD EPYC).", "r²SCAN+rVV10 rough relaxations of the search, up to eight in turn, in our DFT code, 18 runs (37 atoms): 34 to 1,762 s each on 4 vCPUs (AMD EPYC 9755).", "relaxations with a learned potential, and not DFT (37 atoms): 3 s on one shared H100.", "r²SCAN+rVV10 single point in our DFT code, 6 runs (108 to 109 atoms): 27 to 136 s each on 16 vCPUs (AMD EPYC, AMD EPYC 9755, Intel Xeon 6975P-C, Intel Xeon Platinum 8488C).", "r²SCAN+rVV10 relaxation in our DFT code, 13 runs (109 atoms): 91 to 263 s each on 16 vCPUs (AMD EPYC 9755, Intel Xeon 6975P-C).", "HSE06 single point in our DFT code (108 atoms): 14 s on one H100.", "HSE06 relaxation in our DFT code, 13 runs (109 atoms): 13 to 34 s each on one H100.", "r²SCAN+rVV10 search for a lower electronic state in our DFT code, 7 runs (109 atoms): 162 to 330 s each on 16 vCPUs (AMD EPYC 9755, Intel Xeon 6975P-C).", "HSE06 search for a lower electronic state in our DFT code, 6 runs (109 atoms): 26 to 33 s each on one H100.", "screened hybrid single point in our DFT code (108 atoms): 26 s on one H200.", "screened hybrid single point with a search for a lower electronic state in our DFT code, 4 runs (109 atoms): 34 to 76 s each on one H100.", "rev-vdW-DF2 single point in our DFT code (108 atoms): 23 s on 16 vCPUs (AMD EPYC).", "rev-vdW-DF2 relaxation with a search for a lower electronic state in our DFT code, 4 runs (109 atoms): 119 to 400 s each on 16 vCPUs (AMD EPYC 9755, Intel Xeon 6975P-C).", "r²SCAN+rVV10 spin–orbit single point in our DFT code (108 atoms): 13 s on one H200.", "r²SCAN+rVV10 spin–orbit single point with a search for a lower electronic state in our DFT code, 4 runs (109 atoms): 12 to 32 s each on one H100."]}